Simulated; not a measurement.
{"formula": "Ru2FeGa", "space_group": "Fm-3m", "property": "Mössbauer parameters", "of": {"nucleus": "99Ru"}, "method": {"name": "r²SCAN", "program": "dft", "known_error": "In our tests its isomer shifts missed 11 measured ones by 0.06 mm/s on average, of a range of 1.9."}, "notes": ["The parameters are for atoms at rest. Velocities are for the γ ray of 89.4 keV. The coupling is eQVzz, for the excited level's tabulated quadrupole moment Q of +231 mb (Stone, IAEA, INDC(NDS)-0833, 2021).", "The hyperfine field rests on the calculated magnetic order, leaves out its orbital and dipolar parts, which can be as large, and isn't given as a value. In our tests on two oxides, with parallel spins, it was 0.9 and 2.9 times the measured one.", "The isomer shift is against Ru metal, from the density at the nucleus by a straight line that is fitted to the measured shifts of 11 sites. Four of those are complex ions, which we calculated in salts of our own choice. We haven't compared this nucleus's calculated couplings with measured ones.", "The gradients are those of the magnetic state, whose order, uneven filling of the orbitals or slight distortion can give a site a gradient or an asymmetry that the structure's symmetry forbids.", "The remaining notes are on the crystal's structure and ground state.", "r²SCAN can give a metal moments that are too large, or that the real one lacks, and can choose the wrong order."], "caution": "The crystal's structure or ground state is in some doubt; see the notes after the results.", "values": {"sites": {"Ru": {"isomer_shift_mm_per_s": -0.39, "quadrupole_coupling_mm_per_s": 0.05, "Vzz_1e21_V_per_m2": 0.68, "asymmetry": 0, "Vzz_axis": "along ⟨111⟩ (along its bonds to Fe and Ga)", "contact_hyperfine_field_T": null}}}, "structure": {"cell": {"a": 5.952}, "sites": [["Ru", "8c", 0.25, 0.25, 0.25], ["Fe", "4a", 0, 0, 0], ["Ga", "4b", 0.5, 0.5, 0.5]], "relaxed_in": "r²SCAN", "starting_structure": "a calculated one from the Materials Project"}, "ground_state": {"method": "r²SCAN", "program": "dft", "energy_above_hull_meV_per_atom": 0, "magnetic_order": "antiferromagnetic"}, "notes_on_the_results": {"notes": ["At Ru the calculation gives a contact hyperfine field of size 10.6 T.", "By Löwdin's projections, Ru's d orbitals hold 7.49 electrons, and dxy + dx²−y² − (dxz + dyz)/2 − dz² is +0.02, with z along the axis of Vzz. These counts move charge from anions to cations, so they compare only between sites with like neighbours, and to about 0.03 electron. A positive imbalance makes Vzz more positive, but uneven p orbitals, which aren't counted, often outweigh it.", "The structure's symmetry would allow no gradient at Ru, but the magnetic order, or a distortion too slight to be shown, breaks that symmetry.", "The remaining notes are on the crystal's structure and ground state.", "In its magnetic order, a distortion strains the crystal by up to 0.2%, which is averaged out in the structure that is given."]}, "run_times": {"this_property": ["r²SCAN single point with electric field gradients, 2 runs (8 atoms, spin-polarised): 22 s (2,025 k-points) and 42 s (4,000 k-points) on 16 vCPUs (AMD EPYC).", "r²SCAN single point (8 atoms, 864 k-points, spin-polarised): 47 s on 4 vCPUs (AMD EPYC).", "Together these used 20 vCPU-minutes."]}}